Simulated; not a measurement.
{"formula": "LiTlO2", "space_group": "I4_1/amd", "property": "Bader charges", "method": {"name": "r²SCAN, with Bader's analysis of the density", "program": "our DFT code", "known_error": "In our tests on over 100 crystals, our DFT code's and VASP's mean charges of an element differed by 0.01 e in the median, and by about 0.3 e at most, in perchlorates, where our DFT code's match a calculation with all the electrons."}, "notes": ["A Bader charge is not an oxidation state: in a salt it's usually smaller, and in an alloy it also counts how the atoms share the space.", "Our own script averages the atoms' charges, and gives any maximum of the density on a bond between two like atoms of a non-metal or metalloid to those atoms.", "The values leave out spin–orbit coupling.", "The remaining notes are on the crystal's structure and ground state.", "A real form can lie above another if it is made at high pressure or temperature. DFT can also misrank two forms, as r²SCAN puts rutile above anatase, and hcp Co above bcc."], "values": {"mean_charges_e": {"Li": 0.91, "Tl": 1.55, "O": -1.23}, "mean_basin_volumes_Å3": {"Li": 3.5, "Tl": 15.0, "O": 14.7}}, "structure": {"origin_choice": 2, "cell": {"a": 4.566, "c": 9.166}, "sites": [["Li", "4a", 0, 0.75, 0.125], ["Tl", "4b", 0, 0.25, 0.375], ["O", "8e", 0, 0.25, 0.1301]], "relaxed_in": "r²SCAN", "starting_structure": "a calculated one from the Materials Project"}, "ground_state": {"method": "r²SCAN", "program": "our DFT code", "energy_above_hull_meV_per_atom": 41, "magnetic_order": "none"}, "notes_on_the_results": {"notes": ["The remaining notes are on the crystal's structure and ground state.", "The crystal lies 41 meV per atom above another structure of this formula, one from our own calculations in space group P4/nmm.", "At its size, the gap in r²SCAN is typically 20 to 40% too narrow, by our tests, and can be under half the real one."]}, "run_times": {"this_property": ["Our DFT code, r²SCAN single point with Bader charges (8 atoms, 400 k-points): 6 s on 4 vCPUs (AMD EPYC)."]}}